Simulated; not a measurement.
{"formula": "CsAcPdO3", "space_group": "C2/m", "property": "band gap", "method": {"name": "HSE06, without phonons or spin–orbit coupling, but for the values that name the coupling", "program": "dft", "known_error": "We have no test on such crystals, and in our tests on nine compounds of Pd, Pt or Ir without moments, none an oxide, fluoride or chloride, HSE06 missed the measured gap by 0.3 eV on average, either way."}, "notes": ["HSE06's band edges were sought on its k-mesh, at points where the ground state's bands lie at or near their edges, and where its own levels pointed to a narrower gap. So a place that symmetry doesn't fix is usually taken from those bands, and is only rough.", "The change that spin–orbit coupling makes to the gap is from HSE06 made self-consistent with it.", "Coordinates of k are in the reciprocal axes of the conventional cell."], "values": {"band_gap_eV": 1.89, "gap_type": "indirect", "valence_top_at": "near k = (0.01, 0.49, 0)", "conduction_bottom_at": "zone-boundary point k = (1, 0, 0)", "least_direct_gap_eV": 2.43, "least_direct_gap_at": "zone-boundary point k = (1, 0, 0)", "band_gap_with_spin_orbit_eV": 1.89, "least_direct_gap_with_spin_orbit_eV": 2.42}, "structure": {"cell": {"a": 13.957, "b": 4.062, "c": 8.294, "beta": 105.17}, "sites": [["Cs", "4i", 0.139, 0, 0.0625], ["Pd", "4i", 0.4906, 0, 0.7073], ["Ac", "4i", 0.1494, 0, 0.5796], ["O", "4i", 0.0086, 0, 0.3204], ["O", "4i", 0.3361, 0, 0.6229], ["O", "4i", 0.3577, 0, 0.2326]], "relaxed_in": "r²SCAN", "starting_structure": "a calculated one from the Alexandria database"}, "ground_state": {"method": "r²SCAN", "program": "dft", "energy_above_hull_meV_per_atom": 0, "band_gap_eV": 0.48, "band_gap_with_spin_orbit_eV": 0.49, "magnetic_order": "none"}, "run_times": {"this_property": ["HSE06 single point with band energies (12 atoms, 80 k-points, bands at 4 k-points): 25 s on 32 vCPUs (AMD EPYC).", "HSE06 single point with band energies (12 atoms, 16 k-points, bands at 1 k-point): 16 s on 16 vCPUs (Intel Xeon).", "HSE06+SOC single point with band energies (12 atoms, 16 k-points, bands at 1 k-point): 2.4 min on 32 vCPUs (AMD EPYC).", "Together these used 95 vCPU-minutes."]}}